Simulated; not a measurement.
{"formula": "KNdTe2", "space_group": "R-3m", "property": "dielectric response", "method": {"name": "r²SCAN perturbation theory for the field, and r²SCAN+rVV10 finite displacements for the vibrations, at 0 K", "program": "our DFT code", "known_error": "In our tests against measurements, in r²SCAN, electronic permittivities of main-group and closed-shell compounds were typically 4% too high (65 crystals), and static ones under 20 were 4% off (85, mostly measured at room temperature), but no tested crystal had 4f in the core without being an oxide."}, "notes": ["The indices and the reflectance, at normal incidence, hold well below the gap and above the vibrations, and the polarisability is by Clausius and Mossotti's relation. A single permittivity is a mean over directions, and the single index and the reflectance follow from the mean electronic permittivity. The principal indices are listed lowest first, and the birefringence is their spread.", "Tensors have x along a and y in the plane of a and b, and a Born tensor is that of the atom at its site's listed position, with a row for each direction of the field.", "The listed frequencies are harmonic, at Γ and transverse, with each degenerate set given once. Stability away from Γ wasn't calculated.", "The values leave out spin–orbit coupling.", "The remaining notes are on the crystal's structure and ground state.", "Nd is calculated as trivalent, with its 4f electrons held in the core, so their moment and levels are left out. Its PAW file is pslibrary's, regenerated with an added f projector that was set by agreement with VASP.", "The gap in r²SCAN+rVV10 is typically 20 to 30% too narrow, by our tests.", "With spin–orbit coupling a gap in r²SCAN+rVV10 is usually too narrow, so it needn't be nearer the real one than the gap without.", "The ground state's values with spin–orbit coupling are our DFT code's without it, plus the changes that VASP finds in r²SCAN, since our DFT code can't add it with our PAW files that hold 4f electrons in the core."], "caution": "The crystal's structure or ground state is in some doubt; see the notes after the results.", "values": {"static_permittivity": 12.8, "electronic_permittivity": 6.1, "ionic_permittivity": 6.72, "refractive_index": 2.47, "principal_refractive_indices": [2.18, 2.601, 2.601], "birefringence": 0.421, "reflectance_below_the_gap": 0.179, "electronic_polarisability_Å3_per_formula_unit": 22.2, "static_permittivity_tensor": [[15.4, 0, 0], [0, 15.4, 0], [0, 0, 7.64]], "electronic_permittivity_tensor": [[6.77, 0, 0], [0, 6.77, 0], [0, 0, 4.75]], "born_charges_e": [{"site": "K", "mean": 1.25, "tensor": [[0.99, 0, 0], [0, 0.99, 0], [0, 0, 1.76]]}, {"site": "Nd", "mean": 3.68, "tensor": [[4.62, 0, 0], [0, 4.62, 0], [0, 0, 1.79]]}, {"site": "Te", "mean": -2.46, "tensor": [[-2.81, 0, 0], [0, -2.81, 0], [0, 0, -1.78]]}], "infrared_active_frequencies_cm-1": [92, 113, 131, 151], "permittivity_that_each_adds": [1.7, 4.06, 0.93, 0.03], "other_optical_frequencies_cm-1": [94, 115], "highest_polar_longitudinal_frequency_cm-1": 168}, "structure": {"cell": {"a": 4.583, "c": 24.335}, "sites": [["K", "3a", 0, 0, 0], ["Nd", "3b", 0, 0, 0.5], ["Te", "6c", 0, 0, 0.2395]], "relaxed_in": "r²SCAN+rVV10", "starting_structure": "a measured one from the Crystallography Open Database"}, "ground_state": {"method": "r²SCAN+rVV10", "program": "our DFT code", "energy_above_hull_meV_per_atom": 0, "magnetic_order_without_4f_moments": "none"}, "notes_on_the_results": {"notes": ["Of the 6.72 that the ions add to the mean permittivity, 4.06 comes from the vibration at 113 cm⁻¹ (kinetic energy 46% K, 35% Te and 19% Nd), 1.70 from that at 92 cm⁻¹ (48% Nd and 45% K) and 0.93 from that at 131 cm⁻¹ (71% K and 24% Te). The polar vibrations' mean frequency, weighted by what each adds and taken over inverse squares, is 108 cm⁻¹.", "The lowest optical vibration's kinetic energy is 48% Nd and 45% K, and the highest one's 62% Nd, 20% K and 18% Te.", "The structure's symmetry forbids piezoelectricity.", "The remaining notes are on the crystal's structure and ground state.", "The ground state's band edges weren't searched for again with spin–orbit coupling, so its gap with that may be too wide."]}, "run_times": {"this_property": ["Our DFT code, r²SCAN+rVV10 finite-difference Γ-point phonons with their ground state (4 atoms, 108 k-points): 56 s on 16 vCPUs (AMD EPYC).", "Our DFT code, r²SCAN DFPT permittivity and Born charges with their ground state (4 atoms, 108 k-points, 864-point k-mesh for the field's response in a reduced basis, 1,176-point k-mesh for the sum of the electric susceptibility): 4.2 min on 4 vCPUs (AMD EPYC).", "Together these used 32 vCPU-minutes."]}}